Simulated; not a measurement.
{"reaction": "[Hg(H₂O)₆]²⁺ + C₃H₃N₂⁻ ⇌ [Hg(C₃H₄N₂)(OH)(H₂O)₂]⁺ + 3 H₂O", "what": "Binding of C₃H₃N₂⁻, to give Hg(II) with 1 × pyrazole, at a net charge of +1", "ligand": {"name": "pyrazole", "as_a_neutral_molecule": "C₃H₄N₂", "SMILES_without_its_movable_protons,_and_with_its_donors_numbered": "c1cc[n-:1][n:2]1"}, "about": "An equilibrium in water at 25 °C and infinite dilution, of the sort that decides what wet etches, cleans and polishes dissolve and keep in solution. A complex here has one central atom, and is given in its lowest form found, with whatever number of bound waters that has. Ions and ligands are crossed to fill series, so many of these species would really precipitate, polymerise or react further, or form too slowly to be seen, and none of that is considered.", "series": ["Binding of C₃H₃N₂⁻, to give M(II) with 1 × pyrazole, at a net charge of +1", "Binding of L, with a charge of −1, to give Hg(II) with 1 × L, at a net charge of +1", "Binding of C₃H₃N₂⁻, to give Hg(II) with n × pyrazole, at a net charge of +2 − n"], "method": {"solvent": "There are two models of the water, both inside a continuum. The fuller one gives each solute 12 explicit outer waters, beyond any that are bound to its centre. The other has no outer waters. The continuum has no hydrogen bonds, and hydrates small or highly charged ions too weakly, so without outer waters a reaction that neutralises charge is often too favourable by many powers of ten.", "structures": "The learned potential OrbMol-v2, with a cheap continuum and corrections from DFT, searched the number of bound waters, the donors, the protons' places, the shape and the conformation. The lowest forms were then relaxed in B3LYP-D4 by PySCF, in C-PCM water with SMD's radii, with def2-SVP on H to F, def2-TZVP on heavier atoms (less the main groups' f functions), and diffuse functions on N, chalcogens and halogens. They were ranked by their free energy in ωB97M-V, the main method, less 8 kJ/mol for each bound water, which is our estimate of its gain from outer waters. The lowest was given outer waters, as were any close second and any likely form with one or two more bound waters, which may last only among outer ones. The lowest of those was then taken, by that method and the potential's vibrations, or by DFT's own where those were in doubt. It's used in every method. The model with no outer waters uses the form from which that cluster was begun, which needn't be its own lowest. Except under its clusters, a species is described below as it is with no outer waters.", "outer_waters": "The learned potential searched about 250 arrangements of the outer waters on that form, and B3LYP-D4 relaxed the whole of the likeliest cluster in which the solute keeps its protons and ligands. Its vibrations are from one-sided differences of DFT's forces, less the potential's estimate of their anharmonic error. A solute X has the chemical potential of X(H₂O)₁₂, less that of (H₂O)₁₂ at a twelfth of the liquid's concentration. One minimum so stands for the liquid's many arrangements. Bound waters may come off as it relaxes, which leaves more than 12 outer ones, and those further ones are subtracted at water's own chemical potential. The solute's conformation isn't searched again among the waters, so it may keep an inner hydrogen bond that they would really open. A free ligand, or an ion with only water's ligands, usually has the mean of two or three independent searches. Any CCSD(T) value with outer waters is ωB97M-V's, plus what CCSD(T) changes in the reaction without them, in which each proton is for this counted as H₃O⁺ less H₂O. There is none if a species has another form among the waters.", "free_energies": "All methods share the terms for nuclear motion: a rigid rotor with B3LYP-D4's unscaled harmonic vibrations, from differences of its forces, with Grimme's free-rotor entropy for modes under about 100 cm⁻¹. Small imaginary wavenumbers, which waters' nearly free turns often give, count as real. The terms include the spin's multiplicity and the symmetry number, which for a complex and its clusters is that of its donors on the nearest ideal polyhedron, halved if it's chiral and its ligand isn't. A linear complex has the whole molecule's, if that is larger. Other forms, conformers and orbital degeneracy aren't counted. Solutes are at 1 mol/L, and water is the pure liquid.", "energies": "Final energies are single points by PySCF, in the def2-TZVPD basis with density fitting, in SMD's continuum of water at 25 °C, with SMD18's radii for Br and I and at least 2 Å for each metal. Elements past Kr have def2's scalar-relativistic core potentials, and there is no other relativity, no spin–orbit coupling and no counterpoise correction. The second continuum is C-PCM, with 1.2 times the van der Waals radii (1.32 Å for H, and at least 2.4 Å for metals) and no surface tensions. The values in a vacuum are on the same structures. There most ions with two or more negative charges don't bind their last electrons, which only the basis holds in. CCSD(T) is a composite estimate of its basis limit in a vacuum, with ωB97M-V's solvation energy added: Hartree–Fock in quadruple zeta, MP2's correlation extrapolated from triple and quadruple zeta (both by PySCF), and Psi4's DLPNO-CCSD(T) less its local MP2 in triple zeta, with its normal cut-offs, but for a tight one on pairs and looser ones on triples. The bases are jun-cc-pV(n+d)Z for H, B to F and Al to Cl, cc-pwCVnZ for the d block, and aug-cc-pwCVnZ less its highest diffuse shell for the heavier p block, with core potentials from Cu on. The d block's outer cores and the heavier p block's d shells are correlated, and other cores are frozen. On 14 small reactions of ours, the local approximation was 0.014 eV (0.6% of their mean size) from canonical CCSD(T) on average, and at most 0.04 eV (3%), and bound every complex a little too weakly.", "water": "With outer waters, a water molecule's chemical potential is the step from (H₂O)₁₂ to (H₂O)₁₃, by the means of about 16 searches of each. Without them, it's that of one molecule in the continuum, at 55.34 mol/L.", "properties": "Charges, spins and Wiberg's bond orders are of ωB97M-V's orbitals in SMD, in intrinsic atomic orbitals that are built on the free atoms' Hartree–Fock orbitals. The frontier levels are that calculation's too, where the lowest empty one is often a diffuse state, and the dipole is about the centre of mass.", "tests": "Of 464 species that were searched again with twice the starts, 13 came out over 14 kJ/mol lower with outer waters, which is 2.5 powers of ten in a constant, and 13 as much higher. The largest fall was 25 kJ/mol. Of 925 searches of outer waters on ions that had several, 1 ended over 25 kJ/mol above their middle one, or the lower of two. Such a stray is left out, but wouldn't be noticed in a complex with a ligand, which nearly always has only one. In 189 reactions with no outer waters, ωB97M-V/def2-QZVPPD was 2.9 kJ/mol from the main method on average (4.2% of their free energies' mean size). In 189 reactions with no outer waters, ωB97M-V by Psi4 was 0.9 kJ/mol from the main method on average (1.3% of their free energies' mean size).", "runs": "The runs below include those on rival forms, whose warnings needn't apply to the forms that are used."}, "doubts": ["Some of these results are doubtful; see the notes after them."], "results": [{"model": "with 12 outer waters", "equation": "[Hg(H₂O)₆]²⁺ + C₃H₃N₂⁻ ⇌ [Hg(C₃H₄N₂)(OH)(H₂O)₂]⁺ + 3 H₂O", "known_error": "Against 553 binding constants that were measured, or follow from measured constants, ωB97M-V's values with 12 outer waters were 2.5 powers of ten off on average (50% of their mean size), with a mean error of +1.8. The other methods' average misses were: PBE0-D3(BJ) 3.3, r²SCAN-D4 2.9, CCSD(T) 2.5 (on 131). Between like-charged cases that differ only in the ion or the ligand, the 2741 changes were off by 67% of their measured mean size, and 92% of the 1754 of a power of ten or more had the right sign. Within one oxidation state, the 2708 changes were off by 67% of their measured mean size, and 92% of the 1736 of a power of ten or more had the right sign. The check of ωB97M-V, whose marks were 2 powers of ten, 50% and 85%, was missed. For the 270 with a ligand that we class, like this one, as binding by one donor, the mean error was +0.3, with a standard deviation of 1.9. For the 137 with this case's charges, the mean error was +1.3, with a standard deviation of 2.0. For the 16 with this ion, the mean error was +0.4, with a standard deviation of 3.3. Too few have this ligand to give an error for those.", "scatter": "Independent searches of one solute's outer waters scatter by about 6 kJ/mol, which here is a standard deviation of about 1.4 in the value.", "log₁₀ K of binding": {"ωB97M-V": 13.8, "PBE0-D3(BJ)": 17.0, "r²SCAN-D4": 14.5}, "agreement": "The 3 methods agree in sign, and span 3.2, or 23% of ωB97M-V's value. They share the structures and the model of the water, whose errors aren't in that spread."}, {"model": "with no outer waters", "equation": "[Hg(H₂O)₆]²⁺ + C₃H₃N₂⁻ ⇌ [Hg(C₃H₄N₂)(OH)(H₂O)]⁺ + 4 H₂O", "known_error": "Against 553 binding constants that were measured, or follow from measured constants, ωB97M-V's values with no outer waters were 9.3 powers of ten off on average (185% of their mean size), with a mean error of +9.3. The other methods' average misses were: PBE0-D3(BJ) 10.0, r²SCAN-D4 10.1, LC-ωPBE-D3(BJ) 10.4, CCSD(T) 9.1 (on 188). Between like-charged cases that differ only in the ion or the ligand, the 2741 changes were off by 121% of their measured mean size, and 93% of the 1754 of a power of ten or more had the right sign. Within one oxidation state, the 2708 changes were off by 120% of their measured mean size, and 93% of the 1736 of a power of ten or more had the right sign. The check of ωB97M-V, whose marks were 2 powers of ten, 50% and 85%, was missed. For the 270 with a ligand that we class, like this one, as binding by one donor, the mean error was +6.9, with a standard deviation of 5.1. For the 137 with this case's charges, the mean error was +7.7, with a standard deviation of 4.2. For the 16 with this ion, the mean error was +5.6, with a standard deviation of 5.1. Too few have this ligand to give an error for those.", "log₁₀ K of binding": {"ωB97M-V": 27.5, "PBE0-D3(BJ)": 31.8, "r²SCAN-D4": 29.2, "LC-ωPBE-D3(BJ)": 33.0, "CCSD(T)": 33.3}, "agreement": "The 5 methods agree in sign, and span 5.8, or 21% of ωB97M-V's value. They share the structures and the model of the water, whose errors aren't in that spread.", "in_another_continuum": {"ωB97M-V in C-PCM": 28.2}}], "free_energy's_parts_kJ_per_mol": {"ωB97M-V energy in a vacuum": -865.3, "ωB97M-V SMD solvation": 767.7, "B3LYP-D4 nuclear motion, with spin and symmetry": -59.6, "total with no outer waters": -157.2, "ωB97M-V change to the model with outer waters": 78.5, "total with 12 outer waters": -78.7}, "species": [{"species": "[Hg(H₂O)₆]²⁺", "spin": "singlet", "coordination_number": 6, "shape": "octahedral", "bonds_to_the_centre": [{"donor": "H₂O", "B3LYP-D4_lengths_Å": [2.402, 2.407, 2.409, 2.412, 2.415, 2.415], "ωB97M-V_bond_orders": [0.13, 0.12, 0.12, 0.12, 0.12, 0.12]}], "ωB97M-V_charges_e": {"Hg": 1.53, "H₂O, on average": 0.08}, "most_positive_proton": {"on": "O", "ωB97M-V_charge_e": 0.434, "B3LYP-D4_bond_length_Å": 0.972}, "ωB97M-V_levels_eV": {"highest filled": -11.367, "lowest empty": -0.404}, "ωB97M-V_dipole_D": 6.81, "ωB97M-V_SMD_solvation_energy_kJ_per_mol": -915.9, "CCSD_T1_diagnostic": 0.012, "B3LYP-D4_zero_point_energy_kJ_per_mol": 376.8, "B3LYP-D4_symmetric_stretch_of_the_bonds_to_the_centre_cm⁻¹": 297, "symmetry_number": 24, "searched": {"relaxations by the learned potential": 264, "constitutions ranked by DFT": 12, "forms that DFT began to relax": 9}, "other_forms": [{"form": "[Hg(H₂O)₇]²⁺", "spin": "singlet", "shape": "capped octahedral", "donors": {"H₂O": 7}, "free_energy_above_it_with_no_outer_waters_kJ_per_mol": {"ωB97M-V": 3.3, "PBE0-D3(BJ)": 9.0, "r²SCAN-D4": 0.2, "LC-ωPBE-D3(BJ)": 9.9}}, {"form": "[Hg(H₂O)₅]²⁺", "spin": "singlet", "shape": "trigonal bipyramidal", "donors": {"H₂O": 5}, "free_energy_above_it_with_no_outer_waters_kJ_per_mol": {"ωB97M-V": 6.7, "PBE0-D3(BJ)": 5.3, "r²SCAN-D4": 10.8, "LC-ωPBE-D3(BJ)": 2.3}}], "forms_compared_with_outer_waters": {"about": "Each is from its own search, and as DFT left it. Their free energies are by ωB97M-V and the learned potential's vibrations, and are unsure by about 10 kJ/mol. ", "forms": [{"form": "[Hg(H₂O)₆]²⁺", "spin": "singlet", "shape": "octahedral", "donors": {"H₂O": 6}, "free_energy_kJ_per_mol": 0}, {"form": "[Hg(H₂O)₇]²⁺", "spin": "singlet", "shape": "capped octahedral", "donors": {"H₂O": 7}, "free_energy_kJ_per_mol": 2}]}, "its_clusters_with_outer_waters": [{"hydrogen_bonds_given_to_the_outer_waters": 11, "hydrogen_bonds_taken_from_them": 4, "ωB97M-V_charge_on_them_e": 0.54, "B3LYP-D4_bonds_to_the_centre_Å": {"H₂O": [2.386, 2.406, 2.412, 2.422, 2.432, 2.455]}, "ωB97M-V_chemical_potential_less_that_with_no_outer_waters_kJ_per_mol": -19.4}, {"hydrogen_bonds_given_to_the_outer_waters": 11, "hydrogen_bonds_taken_from_them": 3, "ωB97M-V_charge_on_them_e": 0.63, "B3LYP-D4_bonds_to_the_centre_Å": {"H₂O": [2.362, 2.407, 2.408, 2.448, 2.449, 2.476]}, "ωB97M-V_chemical_potential_less_that_with_no_outer_waters_kJ_per_mol": -22.4}]}, {"species": "C₃H₃N₂⁻", "spin": "singlet", "ωB97M-V_most_negative_donor's_charge_e": -0.42, "ωB97M-V_levels_eV": {"highest filled": -8.296, "lowest empty": 1.529}, "ωB97M-V_dipole_D": 5.04, "ωB97M-V_SMD_solvation_energy_kJ_per_mol": -266.8, "CCSD_T1_diagnostic": 0.0121, "B3LYP-D4_zero_point_energy_kJ_per_mol": 150.2, "symmetry_number": 2, "searched": {"relaxations by the learned potential": 132, "constitutions ranked by DFT": 1, "forms that DFT began to relax": 1}, "its_clusters_with_outer_waters": [{"hydrogen_bonds_given_to_the_outer_waters": 0, "hydrogen_bonds_taken_from_them": 4, "ωB97M-V_charge_on_them_e": -0.35, "ωB97M-V_chemical_potential_less_that_with_no_outer_waters_kJ_per_mol": -16.6}, {"hydrogen_bonds_given_to_the_outer_waters": 0, "hydrogen_bonds_taken_from_them": 4, "ωB97M-V_charge_on_them_e": -0.35, "ωB97M-V_chemical_potential_less_that_with_no_outer_waters_kJ_per_mol": -19.3}, {"hydrogen_bonds_given_to_the_outer_waters": 0, "hydrogen_bonds_taken_from_them": 4, "ωB97M-V_charge_on_them_e": -0.35, "ωB97M-V_chemical_potential_less_that_with_no_outer_waters_kJ_per_mol": -20.1}]}, {"species": "[Hg(C₃H₄N₂)(OH)(H₂O)]⁺", "spin": "singlet", "coordination_number": 3, "shape": "T-shaped", "opposite_each_other": ["OH and ring N of C₃H₄N₂"], "bonds_to_the_centre": [{"donor": "ring N of C₃H₄N₂", "B3LYP-D4_lengths_Å": [2.063], "ωB97M-V_bond_orders": [0.37]}, {"donor": "OH", "B3LYP-D4_lengths_Å": [1.995], "ωB97M-V_bond_orders": [0.48]}, {"donor": "H₂O", "B3LYP-D4_lengths_Å": [2.687], "ωB97M-V_bond_orders": ["under 0.03"]}], "ωB97M-V_charges_e": {"Hg": 1.35, "C₃H₄N₂": 0.27, "OH": -0.64, "H₂O": 0.02}, "the_ligands'_movable_protons_are_on": {"ring N": 1}, "most_positive_proton": {"on": "O", "ωB97M-V_charge_e": 0.422, "B3LYP-D4_bond_length_Å": 0.97}, "ωB97M-V_levels_eV": {"highest filled": -10.221, "lowest empty": 0.329}, "ωB97M-V_dipole_D": 8.61, "ωB97M-V_SMD_solvation_energy_kJ_per_mol": -291.8, "CCSD_T1_diagnostic": 0.0152, "B3LYP-D4_zero_point_energy_kJ_per_mol": 286.5, "symmetry_number": 1, "searched": {"relaxations by the learned potential": 176, "constitutions ranked by DFT": 12, "forms that DFT began to relax": 9}, "other_forms": [{"form": "[Hg(C₃H₄N₂)(OH)]⁺", "spin": "singlet", "shape": "linear", "donors": {"ring N of C₃H₄N₂": 1, "OH": 1}, "the_ligands'_movable_protons_are_on": {"ring N": 1}, "free_energy_above_it_with_no_outer_waters_kJ_per_mol": {"ωB97M-V": -3.5, "PBE0-D3(BJ)": -5.9, "r²SCAN-D4": -1.8, "LC-ωPBE-D3(BJ)": -7.0}}], "B3LYP-D4_harmonic_wavenumbers_cm⁻¹": "13 34 75 81 110 149 150 180 231 257 277 324 564 571 623 661 785 908 918 935 949 967 1062 1082 1144 1218 1303 1400 1448 1536 1565 1574 3271 3279 3288 3587 3762 3772 3841", "B3LYP-D4_atoms_Å": "Hg 0.000 0.000 0.000; C -1.511 -2.260 3.205; C -0.349 -3.002 3.010; C 0.311 -2.382 1.943; N -0.414 -1.331 1.522; N -1.514 -1.269 2.297; H -2.328 -2.363 3.916; H -0.023 -3.875 3.568; H 1.254 -2.626 1.458; O 0.379 1.311 -1.455; O 2.005 -1.568 -0.860; H -2.216 -0.542 2.156; H -0.253 2.042 -1.362; H 2.321 -1.194 -1.698; H 1.646 -2.436 -1.103", "forms_compared_with_outer_waters": {"about": "Each is from its own search, and as DFT left it. Their free energies are by ωB97M-V and the learned potential's vibrations, and are unsure by about 10 kJ/mol. ", "forms": [{"form": "[Hg(C₃H₄N₂)(OH)(H₂O)₂]⁺", "spin": "singlet", "shape": "seesaw", "donors": {"ring N of C₃H₄N₂": 1, "OH": 1, "H₂O": 2}, "the_ligands'_movable_protons_are_on": {"ring N": 1}, "free_energy_kJ_per_mol": 0}, {"form": "[Hg(C₃H₄N₂)(OH)(H₂O)]⁺", "spin": "singlet", "shape": "T-shaped", "donors": {"ring N of C₃H₄N₂": 1, "OH": 1, "H₂O": 1}, "the_ligands'_movable_protons_are_on": {"ring N": 1}, "free_energy_kJ_per_mol": 9}]}, "its_clusters_with_outer_waters": [{"its_form_in_this_cluster": {"form": "[Hg(C₃H₄N₂)(OH)(H₂O)₂]⁺", "spin": "singlet", "shape": "seesaw", "donors": {"ring N of C₃H₄N₂": 1, "OH": 1, "H₂O": 2}, "the_ligands'_movable_protons_are_on": {"ring N": 1}}, "hydrogen_bonds_given_to_the_outer_waters": 5, "hydrogen_bonds_taken_from_them": 2, "ωB97M-V_charge_on_them_e": 0.15, "B3LYP-D4_bonds_to_the_centre_Å": {"ring N of C₃H₄N₂": [2.074], "OH": [2.013], "H₂O": [2.681, 2.801]}, "ωB97M-V_chemical_potential_less_that_with_no_outer_waters_kJ_per_mol": 2.8}], "the_first_cluster's_B3LYP-D4_atoms_Å": "Hg 0.000 0.000 0.000; C -1.481 -2.726 2.800; C -0.171 -2.755 3.279; C 0.538 -1.860 2.467; N -0.301 -1.331 1.562; N -1.518 -1.861 1.774; H -2.377 -3.256 3.114; H 0.216 -3.345 4.105; H 1.587 -1.572 2.483; O 0.292 1.444 -1.372; O 0.883 -2.130 -1.367; H -2.285 -1.574 1.138; H -0.267 1.176 -2.146; H 1.035 -2.028 -2.333; H 0.109 -2.734 -1.299; O -2.699 -0.659 -0.354; H -2.537 -1.106 -1.207; H -3.400 0.006 -0.565; O 1.235 -1.940 -4.133; H 2.053 -2.328 -4.479; H 1.241 -0.985 -4.422; O 2.633 1.611 -2.677; H 2.885 2.546 -2.720; H 1.820 1.587 -2.104; O -1.186 3.624 -0.780; H -0.567 2.862 -0.946; H -0.679 4.419 -1.005; O -2.505 -1.728 -2.963; H -3.466 -1.582 -3.143; H -2.111 -2.185 -3.750; O -1.173 -2.906 -5.012; H -1.177 -3.874 -4.953; H -0.261 -2.634 -4.742; O 1.072 0.666 -4.785; H 0.175 0.796 -4.403; H 1.680 1.070 -4.123; O -6.584 2.178 0.276; H -7.485 1.964 -0.014; H -6.546 1.870 1.196; O -3.039 2.826 -2.594; H -3.375 3.547 -3.147; H -2.398 3.238 -1.956; O -1.373 0.788 -3.470; H -1.803 -0.076 -3.271; H -2.041 1.486 -3.280; O -4.627 1.016 -1.301; H -4.145 1.749 -1.753; H -5.326 1.432 -0.746; O -5.123 -0.945 -3.164; H -5.780 -1.566 -2.813; H -5.043 -0.237 -2.477; O -1.414 -3.726 -1.309; H -1.952 -3.089 -1.830; H -1.834 -3.752 -0.436"}], "notes_on_the_results": {"doubts": ["[Hg(C₃H₄N₂)(OH)(H₂O)]⁺: In a cluster with outer waters: It has an imaginary wavenumber of 142i cm⁻¹, which was counted as real, so it may not be a minimum."]}, "run_times": ["a search by a learned potential (OrbMol-v2, with a cheap continuum), with single points by B3LYP-D4 in C-PCM water in PySCF, 3 runs (3 to 19 atoms): 18 to 191 s each on 8 vCPUs (AMD EPYC).", "relaxation of the likeliest forms by B3LYP-D4 in C-PCM water, in PySCF, 4 runs (19 to 24 atoms): 217 to 766 s each on 8 vCPUs (AMD EPYC, Intel Xeon).", "a search by a learned potential (OrbMol-v2, with a cheap continuum), with single points and forces by B3LYP-D4 in C-PCM water in PySCF, 2 runs (22 to 24 atoms): 355 to 544 s each on 8 vCPUs (AMD EPYC).", "relaxation of the likeliest forms by B3LYP-D4 in C-PCM water, in PySCF, 2 runs (3 to 8 atoms): 17 to 24 s each on 4 vCPUs (AMD EPYC).", "vibrations by B3LYP-D4 in C-PCM water, in PySCF, 3 runs (3 to 12 atoms): 5 to 441 s each on 4 vCPUs (AMD EPYC, Intel Xeon).", "def2-TZVPD single points in PySCF, in four functionals in SMD water, and in ωB97M-V also in C-PCM and a vacuum, 12 runs (3 to 22 atoms): 11 to 422 s each on 4 vCPUs (AMD EPYC, Intel Xeon).", "vibrations by B3LYP-D4 in C-PCM water, in PySCF, 5 runs (15 to 22 atoms): 173 to 445 s each on 16 vCPUs (AMD EPYC, Intel Xeon).", "a search of outer waters by a learned potential (OrbMol-v2, with a cheap continuum), 10 runs (44 to 58 atoms): 581 to 1,360 s each on 32 vCPUs (AMD EPYC, Intel Xeon).", "relaxation with outer waters by B3LYP-D4 in C-PCM water, in PySCF, 10 runs (44 to 58 atoms): 412 to 918 s each on 16 vCPUs (AMD EPYC, Intel Xeon).", "def2-TZVPD single points in PySCF, in three functionals in SMD water, 2 runs (58 atoms): 706 to 980 s each on 32 vCPUs (AMD EPYC).", "def2-TZVPD single points in PySCF, in three functionals in SMD water, 8 runs (44 to 55 atoms): 518 to 1,224 s each on 16 vCPUs (AMD EPYC, Intel Xeon).", "vibrations with outer waters by B3LYP-D4 in C-PCM water, in PySCF, 9 runs (44 to 55 atoms): 1,230 to 2,951 s each on 32 vCPUs (AMD EPYC, Intel Xeon).", "a search for forms with more bound waters by a learned potential (OrbMol-v2, with a cheap continuum), with single points by B3LYP-D4 in C-PCM water in PySCF (21 atoms): 136 s on 8 vCPUs (AMD EPYC)."]}